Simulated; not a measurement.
{"formula": "V5Ge2As", "space_group": "I4/mcm", "property": "Bader charges", "method": {"name": "r²SCAN, with Bader's analysis of the density", "program": "our DFT code", "known_error": "In our tests on over 100 crystals, our DFT code's and VASP's mean charges of an element differed by 0.01 e in the median, and by about 0.3 e at most, in perchlorates, where our DFT code's match a calculation with all the electrons."}, "notes": ["Sites are numbered by element in the order of the structure's list, and are given only where an element's atoms differ by 0.05 e or more.", "A Bader charge is not an oxidation state: in a salt it's usually smaller, and in an alloy it also counts how the atoms share the space.", "Our own script averages the atoms' charges, and gives any maximum of the density on a bond between two like atoms of a non-metal or metalloid to those atoms.", "Electrons between the atoms, as in an electride, count as an atom's unless the density has a maximum there."], "values": {"mean_charges_e": {"V": 0.77, "Ge": -1.17, "As": -1.49}, "charges_of_unlike_sites_e": {"V1": 0.82, "V2": 0.75}, "mean_basin_volumes_Å3": {"V": 11.3, "Ge": 17.0, "As": 19.6}}, "structure": {"cell": {"a": 6.264, "c": 11.202}, "sites": [["V", "4c", 0, 0, 0], ["V", "16l", 0.1608, 0.6608, 0.1563], ["Ge", "8h", 0.361, 0.861, 0], ["As", "4a", 0, 0, 0.25]], "relaxed_in": "r²SCAN", "starting_structure": "a calculated one from the Alexandria database"}, "ground_state": {"method": "r²SCAN", "program": "our DFT code", "energy_above_hull_meV_per_atom": 91, "magnetic_order": "none"}, "run_times": {"this_property": ["Our DFT code, r²SCAN single point with Bader charges (16 atoms, 432 k-points): 70 s on 4 vCPUs (Intel Xeon)."]}}